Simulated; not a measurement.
{"material": "amorphous HfSiO₄", "defect": "Ag in place of Hf", "method": "These results are calculated by density functional theory, in the hybrid HSE06 unless a key names another functional. The film is modelled by 6 periodic cells, with no surface, which were chosen from 8 for a low energy, a wide gap and few dangling bonds. First the learned potential PET-MAD-S 1.6 quenched them from the melt at about 70 K/ps, with springs to keep hot anions from pairing. r²SCAN then aged each by keeping whichever of over 100 local disturbances lowered it, and r²SCAN+rVV10 relaxed it to zero stress. Plain r²SCAN then relaxed its atoms once more. Each site is a random Hf atom of a cell. The film only relaxes about the defect, and isn't melted or annealed with it, so an impurity that was there during growth may be bonded otherwise. Our plane-wave PAW DFT code relaxed each charge at fixed volume and spin, first in r²SCAN (500 eV) from distorted starts and from the neighbouring charges' structures, and then in HSE06 (450 eV) from the best of those, at Γ. Spin–orbit coupling and zero-point motion are left out. Charged cells have Kumagai and Oba's correction, and vertical levels that of Gake et al., both in our own code, with the film's dielectric constants from perturbation theory in r²SCAN, at Γ in one to three of its cells.", "known_error": "In our tests, mostly on vacancies, H and main-group guests in oxides and nitrides, a site's thermodynamic level in HSE06 moved by 0.05 eV in VASP at the same structures (root mean square), by 0.2 in a cell four times as large, and by 0.2 with 60% more starts, which moved a mean of six sites by 0.1. Most hardly moved, and a few by 1 eV or more. Those starts moved HSE06's vertical levels by 0.4 eV, and formation energies in both HSE06 and r²SCAN by 0.2, apart from two sites in Si₃N₄. Where we compared them, HSE06's gaps of such cells lay from about 1.5 eV under measured ones (SiO₂ and AlN) to about 1 over (Nb₂O₅), so whether a level near an edge is in a real film's gap isn't settled.", "check_against_measurements": "In HSE06, eleven vertical levels in amorphous oxides were 0.9 eV from measured absorption, photoemission and detrapping energies (root mean square), which misses our bar of 0.6, though an absorption also has the attraction that these leave out. The error in a change was 1.2 eV, against 2.1 for predicting none. HSE06's thermodynamic levels in two silicate glasses failed against redox potentials in melts: under 80% of pairs were in order, and changes were worse than predicting none. A melt compensates each charge and these cells don't, and the errors follow the defect's charge, by about 1 eV for each unit.", "definitions": "A level is the Fermi level at which two relaxed charges are equal in energy, whatever barrier lies between them. A vertical level keeps the atoms of its first charge, and has no attraction between electron and hole. Each method's edges are its own highest filled and lowest empty levels of the same cell with nothing added. They can be tail states, and they and the film's own traps can lie on the miscoordinated atoms that a fast quench leaves. U is the level at which a charge gains an electron less that at which it loses one. It is given only at sites where every carrier is on or beside the defect, and the spin on the Ag changes in both steps with no bond between anions made or broken, so its mean needn't be the difference of the mean levels. A carrier counts as spread if under about half of it lies in a sphere of 15 atoms' volume. So small a cell can't hold a shallow, hydrogen-like state. A state with no unpaired electron is spin-restricted. Each method has its own state of each charge, which is the lowest that it found, except that one with a spread carrier has to be 0.7 eV lower to count, and one with a carrier trapped elsewhere 0.5 eV. Charges that weren't tried can be lower, as the film itself can trap further carriers. A bond is any contact within 0.45 Å of the covalent radii's sum that no third atom bridges at over 80°. Formation energies have the Fermi level at the method's own valence edge, and exchange atoms with fcc Ag and hcp Hf. They leave out what the glass itself gained, where undoing the defect shows a gain. If the Ag held all the change, its formal valence would be the charge plus 4. An atom's spin or share is that in its Voronoi cell.", "charges_tried": ["0", "−1", "−2", "−3"], "site": "1 of 6", "place_angstrom": [1.31, 0.48, 5.88], "bonds_of_the_Hf_that_was_there_in_r2scan": "O at 2.12, O at 2.15, O at 2.15, O at 2.17, O at 2.19, O at 2.21, O at 2.29, O at 2.53 Å", "the_host_cells_atoms_by_number_of_bonds_in_r2scan": {"Hf": {"5": 2, "6": 12, "7": 2, "8": 2}, "O": {"2": 36, "3": 31, "4": 5}, "Si": {"4": 17, "5": 1}}, "structure_before_relaxing_made_from_the_r2scan_host": {"lattice_angstrom": [[11.572, 0.355, 0.356], [0.357, 11.033, -0.283], [0.352, -0.285, 11.253]], "positions_angstrom": {"Hf1": [3.25, 3.2, 6.67], "Hf2": [8.77, 5.44, 6.01], "Hf3": [0.59, 6.2, 6.61], "Hf4": [2.67, 8.62, 6.15], "Hf5": [2.84, 6.57, 9.41], "Hf6": [0.67, 9.71, -0.12], "Hf7": [3.5, 2.41, 3.36], "Hf8": [0.32, 1.63, 1.77], "Hf9": [6.57, 3.13, 6.55], "Hf10": [3.47, 0.75, 0.31], "Hf11": [0.49, 3.52, 4.79], "Hf12": [5.27, 6.72, 6.67], "Hf13": [10.59, 7.65, 10.1], "Hf14": [1.68, 0.74, 9.2], "Hf15": [11.48, 4.37, 10.07], "Hf16": [6.05, 4.79, 9.26], "Hf17": [9.54, 1.51, 6.75], "O18": [0.95, 11.45, 3.17], "O19": [2.25, 2.2, 5.0], "O20": [1.36, 9.3, 1.7], "O21": [9.23, 7.22, 6.86], "O22": [10.44, 0.63, 1.52], "O23": [2.72, 4.37, 1.02], "O24": [3.57, 7.61, -0.39], "O25": [12.03, 2.6, 9.55], "O26": [6.79, 7.86, 6.3], "O27": [2.51, 6.87, 7.48], "O28": [1.27, 7.74, 10.05], "O29": [8.77, 8.81, 4.76], "O30": [7.35, 1.3, 6.93], "O31": [4.82, 6.25, 8.56], "O32": [0.79, 5.78, 1.98], "O33": [4.19, 7.6, 5.08], "O34": [7.98, 6.93, 1.69], "O35": [8.7, 7.55, 10.51], "O36": [-0.24, 2.93, 3.08], "O37": [8.14, 6.01, 4.29], "O38": [10.87, 5.4, 5.78], "O39": [4.35, 8.7, 7.47], "O40": [11.38, 2.32, 6.17], "O41": [5.96, 10.83, 7.88], "O42": [2.33, 1.64, 7.45], "O43": [4.88, 3.63, 7.69], "O44": [1.59, -0.82, 7.57], "O45": [10.54, 9.04, 8.75], "O46": [7.94, 2.31, 10.97], "O47": [0.63, 8.27, 6.69], "O48": [7.37, 4.51, 2.29], "O49": [1.61, 0.21, 11.35], "O50": [9.88, 5.38, 2.55], "O51": [4.13, 5.16, 5.46], "O52": [1.75, 9.58, 4.54], "O53": [8.53, -0.8, 2.84], "O54": [9.13, 0.39, 5.13], "O55": [3.86, 10.68, 9.33], "O56": [8.26, 9.83, 7.06], "O57": [7.31, 3.33, 8.68], "O58": [2.26, 4.65, 9.83], "O59": [8.8, 3.46, 6.42], "O60": [4.78, 4.02, 10.45], "O61": [3.35, 6.24, 2.9], "O62": [3.01, 2.12, 10.37], "O63": [1.59, 4.37, 6.51], "O64": [11.44, 6.11, 8.83], "O65": [4.05, 9.95, 0.64], "O66": [9.31, 1.62, 8.73], "O67": [11.15, 5.99, 11.46], "O68": [11.04, 9.53, 3.81], "O69": [12.18, 10.65, 9.55], "O70": [4.76, 1.98, 5.74], "O71": [7.08, 1.96, 2.25], "O72": [11.33, 11.1, 6.94], "O73": [7.05, 5.64, 10.69], "O74": [2.15, 4.15, 3.54], "O75": [9.59, 4.01, 9.84], "O76": [5.38, 1.24, 0.36], "O77": [3.33, -0.32, 5.83], "O78": [6.33, 10.63, 5.29], "O79": [10.3, 9.41, 0.4], "O80": [6.86, 3.3, 4.59], "O81": [6.02, 8.14, 0.68], "O82": [4.99, 3.48, 2.77], "O83": [5.7, 8.91, 9.7], "O84": [4.37, 0.65, 3.6], "O85": [2.46, 1.77, 1.84], "O86": [7.9, 0.17, 0.53], "O87": [1.85, 6.72, 5.0], "O88": [11.48, 3.96, 0.87], "O89": [6.81, 5.27, 6.91], "Si90": [6.59, 3.31, 3.01], "Si91": [7.07, 10.86, 6.71], "Si92": [3.26, 3.67, 10.72], "Si93": [2.26, 5.2, 2.3], "Si94": [9.12, -0.37, 1.41], "Si95": [0.91, 9.81, 3.16], "Si96": [11.12, 5.43, 1.56], "Si97": [4.96, 9.76, 8.54], "Si98": [8.31, 8.41, 6.26], "Si99": [9.52, 10.05, 4.04], "Si100": [4.74, 8.7, -0.11], "Si101": [7.26, 7.19, 0.26], "Si102": [11.75, 9.94, 8.05], "Si103": [6.94, 1.49, 0.7], "Si104": [8.58, 2.77, 9.56], "Si105": [3.35, 6.29, 4.53], "Si106": [4.61, 0.39, 5.17], "Si107": [8.31, 5.74, 2.7], "Ag108": [1.31, 0.48, 5.88]}}, "gap_in_hse06_ev": 5.88, "gap_in_r2scan_ev": 4.72, "levels": [{"charges": "0/−1", "above_valence_edge_in_hse06_ev": 1.83, "below_conduction_edge_in_hse06_ev": 4.05, "above_valence_edge_in_r2scan_ev": 1.21}, {"charges": "−1/−2", "above_valence_edge_in_hse06_ev": 2.36, "below_conduction_edge_in_hse06_ev": 3.52, "above_valence_edge_in_r2scan_ev": 1.28}, {"charges": "−2/−3", "above_valence_edge_in_hse06_ev": 2.55, "below_conduction_edge_in_hse06_ev": 3.33, "above_valence_edge_in_r2scan_ev": 1.93}], "vertical_levels": [{"from_charge": "0", "to_charge": "−1", "above_valence_edge_in_hse06_ev": 3.23, "below_conduction_edge_in_hse06_ev": 2.65}, {"from_charge": "−1", "to_charge": "0", "above_valence_edge_in_hse06_ev": 0.59, "below_conduction_edge_in_hse06_ev": 5.29}, {"from_charge": "−2", "to_charge": "−1", "above_valence_edge_in_hse06_ev": 0.72, "below_conduction_edge_in_hse06_ev": 5.16}, {"from_charge": "−2", "to_charge": "−3", "above_valence_edge_in_hse06_ev": 4.2, "below_conduction_edge_in_hse06_ev": 1.68}, {"from_charge": "−3", "to_charge": "−2", "above_valence_edge_in_hse06_ev": 1.35, "below_conduction_edge_in_hse06_ev": 4.53}], "states_in_hse06": [{"charge": "0", "unpaired_electrons": 1, "carriers": "on or beside the defect", "lowest_of_the_charges_tried_at_fermi_levels": "below 1.83 eV", "formation_energy_in_r2scan_ev": 11.8, "bonds_of_the_added_Ag": "O at 2.06, O at 2.19, O at 2.20, O at 2.28 Å", "new_bonds_between_anions": ["O44–O69 at 1.45 Å"], "atoms_with_most_spin": [{"atom": "Ag108", "spin": 0.49}, {"atom": "O40", "spin": 0.22, "from_the_added_atom_angstrom": 2.1, "bonds": "Hf at 2.00, Hf at 2.04, Ag at 2.06 Å"}, {"atom": "O19", "spin": 0.11, "from_the_added_atom_angstrom": 2.2, "bonds": "Hf at 2.09, Hf at 2.12, Ag at 2.20, Hf at 2.20 Å"}], "unpaired_electrons_tried_in_either_method": [1, 3], "starts": {"HSE06": 3, "r²SCAN": 23}, "largest_force_ev_per_angstrom": 0.04, "relaxed_positions_of_atoms_that_moved_over_0.15_angstrom": {"Hf4": [2.71, 8.81, 6.11], "Hf6": [1.4, 9.42, 0.34], "Hf7": [3.41, 2.21, 3.44], "Hf8": [0.24, 1.61, 1.51], "Hf13": [10.79, 7.79, 10.37], "Hf14": [1.79, 0.92, 9.19], "O18": [0.89, 10.72, 2.1], "O19": [2.15, 2.14, 5.12], "O20": [1.41, 8.34, 1.98], "O21": [9.26, 7.34, 6.67], "O22": [10.08, 1.23, 1.35], "O24": [3.61, 7.44, -0.36], "O28": [1.42, 7.74, 10.16], "O29": [8.63, 8.93, 4.59], "O32": [0.71, 5.58, 2.2], "O34": [7.81, 6.83, 1.76], "O35": [8.92, 7.71, 10.87], "O36": [-0.06, 2.56, 3.18], "O40": [11.22, 2.45, 6.36], "O42": [2.78, 1.96, 7.9], "O43": [4.99, 3.73, 7.6], "O44": [1.66, -0.64, 7.76], "O45": [10.44, 9.03, 8.86], "O46": [7.83, 2.2, 10.92], "O48": [7.24, 4.39, 2.26], "O49": [1.55, 0.07, 11.2], "O50": [9.77, 5.21, 2.47], "O52": [1.9, 9.62, 4.38], "O53": [8.84, -0.77, 2.7], "O62": [3.01, 2.13, 10.57], "O65": [3.62, 9.78, 0.53], "O68": [11.05, 9.47, 4.06], "O69": [12.58, 10.43, 8.83], "O71": [7.07, 1.81, 2.2], "O72": [11.01, 10.95, 6.84], "O73": [7.07, 5.92, 10.55], "O76": [5.4, 0.97, 0.37], "O77": [3.39, -0.47, 6.13], "O79": [10.78, 9.75, 0.39], "O82": [4.92, 3.2, 2.75], "O84": [4.15, 0.39, 3.72], "O86": [7.95, 0.03, 0.44], "Si90": [6.52, 3.13, 2.97], "Si94": [9.31, -0.18, 1.29], "Si95": [0.93, 9.4, 3.1], "Si98": [8.27, 8.48, 6.09], "Si101": [7.27, 7.33, 0.32], "Si102": [11.37, 9.76, 7.82], "Si103": [6.97, 1.32, 0.66], "Si106": [4.51, 0.29, 5.29], "Si107": [8.2, 5.59, 2.68], "Ag108": [0.81, 0.45, 5.56]}}, {"charge": "−1", "unpaired_electrons": 0, "carriers": "on or beside the defect", "lowest_of_the_charges_tried_at_fermi_levels": "above 1.83 eV and below 2.36 eV", "formation_energy_in_r2scan_ev": 13.01, "correction_included_in_hse06_ev": 0.33, "bonds_of_the_added_Ag": "O at 2.26, O at 2.26, O at 2.42 Å", "new_bonds_between_anions": ["O44–O69 at 1.46 Å"], "other_minima": [{"uncorrected_energy_over_this_in_hse06_ev": 0.47, "unpaired_electrons": 0}, {"uncorrected_energy_over_this_in_hse06_ev": 0.57, "unpaired_electrons": 2}], "unpaired_electrons_tried_in_either_method": [0, 2], "starts": {"HSE06": 3, "r²SCAN": 33}, "largest_force_ev_per_angstrom": 0.043, "relaxed_positions_of_atoms_that_moved_over_0.15_angstrom": {"Hf4": [2.69, 8.85, 6.07], "Hf6": [1.55, 9.36, 0.25], "Hf7": [3.37, 2.31, 3.4], "Hf8": [0.27, 1.57, 1.52], "Hf11": [0.54, 3.41, 4.9], "Hf13": [10.77, 7.79, 10.4], "Hf14": [1.74, 0.91, 9.17], "O18": [1.0, 10.65, 2.03], "O19": [2.33, 2.31, 5.14], "O20": [1.4, 8.26, 1.86], "O21": [9.24, 7.31, 6.68], "O22": [10.09, 1.21, 1.41], "O23": [2.7, 4.52, 1.0], "O24": [3.39, 7.77, -0.39], "O26": [6.76, 7.82, 6.09], "O29": [8.68, 8.93, 4.61], "O32": [0.67, 5.64, 2.16], "O34": [7.76, 6.82, 1.79], "O35": [8.88, 7.74, 10.93], "O36": [0.03, 2.49, 3.2], "O40": [11.23, 2.45, 6.35], "O42": [2.77, 1.96, 7.93], "O43": [4.99, 3.8, 7.65], "O44": [1.59, -0.63, 7.73], "O45": [10.41, 8.94, 8.86], "O48": [7.26, 4.36, 2.28], "O49": [1.57, 0.07, 11.17], "O50": [9.75, 5.2, 2.47], "O52": [1.99, 9.38, 4.24], "O53": [8.83, -0.82, 2.69], "O54": [9.15, 0.49, 4.97], "O62": [3.0, 2.18, 10.54], "O65": [3.73, 9.93, 0.62], "O68": [11.08, 9.45, 3.98], "O69": [12.53, 10.42, 8.81], "O70": [4.79, 1.92, 5.9], "O71": [7.05, 1.8, 2.22], "O72": [10.81, 10.84, 6.89], "O73": [7.09, 5.91, 10.55], "O76": [5.43, 1.05, 0.32], "O77": [3.36, -0.44, 6.09], "O79": [10.79, 9.75, 0.37], "O80": [6.77, 3.19, 4.57], "O82": [4.92, 3.27, 2.73], "O84": [4.2, 0.56, 3.78], "O86": [7.96, 0.04, 0.45], "Si90": [6.51, 3.13, 2.99], "Si94": [9.33, -0.21, 1.29], "Si95": [0.97, 9.32, 3.01], "Si98": [8.25, 8.43, 6.08], "Si102": [11.32, 9.71, 7.82], "Si103": [7.0, 1.34, 0.66], "Si106": [4.52, 0.36, 5.34], "Si107": [8.2, 5.58, 2.7], "Ag108": [0.93, 0.34, 5.34]}}, {"charge": "−2", "unpaired_electrons": 1, "carriers": "on or beside the defect", "lowest_of_the_charges_tried_at_fermi_levels": "above 2.36 eV and below 2.55 eV", "formation_energy_in_r2scan_ev": 14.29, "correction_included_in_hse06_ev": 0.9, "bonds_of_the_added_Ag": "O at 2.12, O at 2.14, O at 2.20, O at 2.26, O at 2.55 Å", "atoms_with_most_spin": [{"atom": "Ag108", "spin": 0.47}, {"atom": "O44", "spin": 0.16, "from_the_added_atom_angstrom": 2.1, "bonds": "Hf at 2.05, Hf at 2.07, Ag at 2.14 Å"}, {"atom": "O52", "spin": 0.13, "from_the_added_atom_angstrom": 2.3, "bonds": "Si at 1.62, Hf at 2.08, Ag at 2.26 Å"}, {"atom": "O40", "spin": 0.12, "from_the_added_atom_angstrom": 2.1, "bonds": "Hf at 1.98, Hf at 2.05, Ag at 2.12 Å"}], "other_minima": [{"uncorrected_energy_over_this_in_hse06_ev": 0.17, "unpaired_electrons": 1}], "unpaired_electrons_tried_in_either_method": [1], "starts": {"HSE06": 2, "r²SCAN": 27}, "largest_force_ev_per_angstrom": 0.027, "relaxed_positions_of_atoms_that_moved_over_0.15_angstrom": {"Hf1": [3.34, 3.31, 6.63], "Hf3": [0.83, 6.18, 6.71], "Hf4": [2.88, 9.21, 6.03], "Hf5": [3.0, 6.45, 9.5], "Hf6": [0.67, 9.67, -0.31], "Hf7": [3.48, 2.65, 3.25], "Hf12": [5.23, 6.47, 6.59], "Hf13": [10.58, 7.5, 10.12], "Hf14": [1.77, 0.84, 9.0], "Hf16": [6.1, 4.97, 9.18], "O18": [0.82, 11.25, 2.87], "O19": [2.45, 2.43, 4.98], "O20": [1.23, 9.07, 1.51], "O21": [9.1, 7.25, 6.76], "O22": [10.39, 0.67, 1.3], "O23": [2.94, 4.5, 1.04], "O24": [3.62, 7.77, -0.39], "O26": [6.6, 7.78, 6.08], "O27": [2.67, 6.35, 7.58], "O31": [5.1, 6.59, 8.56], "O32": [0.82, 5.86, 1.75], "O33": [4.02, 7.63, 5.22], "O39": [4.11, 8.87, 7.63], "O42": [2.88, 2.09, 7.95], "O43": [5.01, 4.16, 7.42], "O44": [1.61, -0.21, 7.24], "O45": [10.58, 8.77, 8.67], "O47": [1.07, 8.36, 6.86], "O48": [7.56, 4.41, 2.3], "O51": [4.08, 5.19, 5.23], "O52": [1.94, 9.39, 4.19], "O55": [3.89, 10.83, 9.37], "O56": [8.09, 9.71, 7.01], "O57": [7.15, 3.27, 8.79], "O58": [1.92, 4.7, 10.07], "O60": [4.32, 4.62, 10.02], "O61": [3.26, 6.45, 2.87], "O62": [3.06, 2.24, 10.54], "O64": [11.32, 6.0, 8.81], "O65": [4.13, 10.04, 0.73], "O67": [10.98, 5.9, 11.45], "O69": [12.36, 10.49, 9.35], "O70": [4.94, 2.01, 5.95], "O72": [10.95, 10.8, 7.03], "O73": [6.93, 5.57, 10.83], "O74": [2.07, 4.26, 3.42], "O77": [3.62, -0.34, 5.64], "O78": [6.5, 10.77, 5.14], "O79": [10.28, 9.42, 0.25], "O82": [5.08, 3.64, 2.73], "O83": [5.75, 9.11, 9.75], "O84": [4.53, 1.0, 3.59], "O87": [1.68, 6.51, 4.93], "O89": [7.03, 5.31, 7.01], "Si92": [3.12, 3.81, 10.73], "Si93": [2.26, 5.35, 2.23], "Si95": [0.89, 9.61, 2.97], "Si98": [8.11, 8.35, 6.11], "Si102": [11.66, 9.79, 8.02], "Si105": [3.22, 6.39, 4.51], "Si106": [4.79, 0.58, 5.11], "Ag108": [0.97, 0.37, 5.28]}}, {"charge": "−3", "unpaired_electrons": 0, "carriers": "on or beside the defect", "lowest_of_the_charges_tried_at_fermi_levels": "above 2.55 eV", "formation_energy_in_r2scan_ev": 16.21, "correction_included_in_hse06_ev": 1.77, "bonds_of_the_added_Ag": "O at 2.25, O at 2.34, O at 2.38, O at 2.44 Å", "unpaired_electrons_tried_in_either_method": [0, 2], "starts": {"HSE06": 2, "r²SCAN": 22}, "largest_force_ev_per_angstrom": 0.024, "relaxed_positions_of_atoms_that_moved_over_0.15_angstrom": {"Hf3": [0.78, 6.19, 6.72], "Hf4": [2.81, 9.17, 5.91], "Hf5": [2.98, 6.41, 9.53], "Hf6": [0.64, 9.63, -0.28], "Hf7": [3.45, 2.54, 3.3], "Hf13": [10.6, 7.5, 10.05], "Hf16": [6.04, 4.92, 9.15], "O18": [0.96, 11.19, 2.78], "O19": [2.4, 2.39, 5.01], "O20": [1.19, 8.97, 1.5], "O21": [9.04, 7.23, 6.86], "O22": [10.38, 0.64, 1.33], "O23": [2.88, 4.42, 1.05], "O24": [3.59, 7.76, -0.37], "O26": [6.64, 7.87, 6.05], "O27": [2.59, 6.41, 7.63], "O28": [1.28, 7.57, 10.03], "O31": [5.0, 6.54, 8.6], "O32": [0.82, 5.81, 1.81], "O33": [4.0, 7.63, 5.14], "O35": [8.69, 7.39, 10.45], "O36": [-0.17, 2.77, 3.16], "O40": [11.15, 2.52, 6.3], "O42": [2.75, 1.85, 7.84], "O43": [4.94, 3.84, 7.64], "O44": [1.47, -0.55, 7.45], "O45": [10.75, 8.74, 8.61], "O47": [1.02, 8.3, 6.68], "O52": [2.08, 9.19, 4.06], "O53": [8.69, -0.86, 2.81], "O56": [8.11, 9.75, 7.06], "O57": [7.18, 3.27, 8.82], "O58": [1.92, 4.63, 10.04], "O59": [8.7, 3.49, 6.56], "O60": [4.31, 4.62, 10.11], "O62": [3.1, 2.19, 10.47], "O63": [1.53, 4.25, 6.63], "O64": [11.3, 5.96, 8.81], "O65": [4.19, 10.01, 0.71], "O67": [11.01, 5.91, 11.45], "O68": [11.11, 9.47, 3.92], "O69": [12.21, 10.52, 9.47], "O70": [4.9, 2.02, 5.86], "O72": [10.92, 10.83, 7.03], "O73": [6.95, 5.54, 10.78], "O77": [3.5, -0.26, 5.77], "O78": [6.42, 10.72, 5.2], "O79": [10.24, 9.39, 0.26], "O84": [4.45, 0.85, 3.59], "O86": [7.78, 0.09, 0.6], "O87": [1.7, 6.36, 4.93], "Si92": [3.12, 3.75, 10.74], "Si95": [0.98, 9.57, 2.97], "Si98": [8.17, 8.39, 6.17], "Si106": [4.72, 0.54, 5.14], "Ag108": [0.96, 0.47, 5.4]}}]}